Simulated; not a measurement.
{"formula": "Bi2Sn2Te2S3", "space_group": "P-3m1", "property": "band gap", "method": {"name": "HSE06, without phonons or spin–orbit coupling, but for the values that name the coupling", "program": "dft"}, "notes": ["The change that spin–orbit coupling makes to the gap is from HSE06 made self-consistent with it.", "The gap with the coupling is the one to compare with measurement.", "In our tests on 16 gaps under 4 eV, HSE06 with the coupling was 0.2 eV narrower than measured on average, and it can be 1 eV narrower in an ionic crystal.", "The remaining notes are on the crystal's structure and ground state.", "The ground state's two gaps alone don't show whether spin–orbit coupling has inverted the bands."], "caution": "Some of these results are doubtful; see the notes after them.", "values": {"band_gap_eV": 0.41, "gap_type": "direct", "valence_top_at": "Γ", "conduction_bottom_at": "Γ", "least_direct_gap_eV": 0.41, "band_gap_with_spin_orbit_eV": 0.08, "least_direct_gap_with_spin_orbit_eV": 0.08}, "structure": {"cell": {"a": 4.193, "c": 16.81}, "sites": [["Bi", "2c", 0, 0, 0.2983], ["Sn", "2d", "1/3", "2/3", 0.0969], ["Te", "2d", "1/3", "2/3", 0.4055], ["S", "1a", 0, 0, 0], ["S", "2d", "1/3", "2/3", 0.8081]], "relaxed_in": "r²SCAN+rVV10", "starting_structure": "a calculated one, made by putting other elements into a structure from the Materials Project or the Crystallography Open Database and relaxing it with the learned potential PET-OMat"}, "ground_state": {"method": "r²SCAN+rVV10", "program": "dft", "energy_above_hull_meV_per_atom": 45, "band_gap_eV": 0.22, "band_gap_with_spin_orbit_eV": 0.09, "magnetic_order": "none"}, "notes_on_the_results": {"notes": ["In so narrow a gap the coupling may have inverted the bands, which this calculation doesn't check.", "The remaining notes are on the crystal's structure and ground state.", "The crystal's relaxation moved far from the starting structure."], "on_the_method": {"known_error": "In our tests on 27 semiconductors to which it gave under 1 eV, HSE06 missed the measured gap by 0.2 eV on average."}}, "run_times": {"this_property": ["HSE06 single point with band energies, 4 runs (9 atoms): from 20 s (36 k-points, bands at 3 k-points) to 91 s (98 k-points, bands at 6 k-points) on 16 vCPUs (AMD EPYC), summing to 2.8 min.", "HSE06+SOC single point with band energies, 4 runs (9 atoms, 36 k-points): from 2.9 min (bands at 1 k-point) to 5.0 min (bands at 3 k-points) on 16 vCPUs (AMD EPYC), summing to 16 min.", "Together these used 5.0 vCPU-hours."]}}